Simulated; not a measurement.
{"compound": "Mn(C14H23)2", "formula": "C28H46Mn", "g_per_mol": 437.6, "ligands_with_charges_guessed_from_their_bond_lengths": {"C14H23": "CC(C)c1cc(C(C)C)c(C(C)C)[cH-]1, bound by 5 C"}, "crystal": "The start is a measured structure (at 293 K, Hays et al., 1998, doi:10.1021/om980596n; COD 4078407). As it's used here, it's in P-1 and is made of molecules, with 1 C28H46Mn in a primitive cell.", "method": "Plane-wave PAW DFT in VASP 6.6.1, at 520 eV, without spin–orbit coupling. rev-vdW-DF2 relaxed the crystal, with its cell and in its starting symmetry unless a mode at Γ proved clearly unstable, and the free molecule. r²SCAN-D4, r²SCAN+rVV10 and, in all but the dearest crystals, PBE0-D4 are single points on those structures. The compound is taken to stay this crystal and to evaporate whole: melting, other crystal forms, the loss of a ligand and decomposition weren't calculated, so a value doesn't show that it can be sublimed. Each molecule is in a cube that keeps it over 9 Å from its images, with a dipole correction. The crystal's k-mesh is 2×2×2 for its energies, in a primitive cell of 8.9×8.9×9.0 Å. PBE0's exact exchange is cut off at 7 Å in both phases. No larger or smaller molecule was tried in the vapour. Every method shares rev-vdW-DF2's harmonic vibrations. The crystal has no thermal expansion or disorder, which overstates the entropy of sublimation and the pressure. The gas is ideal, with one conformer and any mirror image. Above its melting point the real pressure is the liquid's, which is lower. The vibrations come from finite differences, of 0.007 Å in the gas and 0.007 Å in the crystal, in a cell of 225 atoms at one k-point, with Phonopy and no dipole–dipole correction. Imaginary modes count as real, and none as under 8 cm⁻¹. By our own approximation, each group that can turn has a weak further spring, so that its entropy tends to a free rotor's and doesn't grow without limit.", "known_errors": ["In a check against measurements, rev-vdW-DF2 met our marks for enthalpies and temperatures, but missed our mark for changes between like compounds. They're mostly halides, carbonyls, cyclopentadienyls and β-diketonates, with no amide or alkoxide. Some vibrations, single points and gases' shapes were redone after its first scores.", "On 69 measured crystals the enthalpy's mean error was 13% in rev-vdW-DF2, 13% in r²SCAN-D4, 19% in r²SCAN+rVV10 and 11% in PBE0-D4, with biases of +8%, +3%, +17% and +3%. Part of that is the measurements', as two of one compound differ by 13% on average, in the 39 that have several. In rev-vdW-DF2 the change between 92 like pairs was off by 14 kJ/mol (81% of its mean size), with the right sign in 40 of the 53 changes of 10 kJ/mol or more.", "On 29, the kelvins at which a measured pressure is reached were off by 8%, 12%, 8% and 12%, in that order of methods, and the pressures by a mean 1.0, 1.6, 1.0 and 1.7 powers of ten. For the 16 metal-organics, hypothetical packings included, log10 of the calculated pressure over the measured one averaged +1.2, +1.9, +0.1 and +2.4, and 9 M(acac)3's entropies of sublimation were 12 to 20% too high, which r²SCAN+rVV10's high enthalpies offset.", "Hypothetical packings were off by 24% in 25 enthalpies and 15% in 6 temperatures, in rev-vdW-DF2. The worst temperature, ZrBr4's, was off by -44%.", "A second DFT program, our DFT code, repeated 44 early crystals' static energies on the same structures. It differed by a mean 1.5% in r²SCAN+rVV10, but was always lower in rev-vdW-DF2: by 4 to 7% for compounds with carbon, and by up to 18% for halides.", "In small crystals, 680 eV (six tested) or finer grids (five) moved the static energies by 0.6% at most. Another 3 Å on the least vacuum and the mesh's least repeat (eleven) moved them by up to 0.3%, or 2% in SbI3. A larger cell for the vibrations moved six crystals' entropies by up to 1.6%, and their lowest optical modes by up to 7%, but in 39 whose first cell had forces of over 0.04 eV/Å it moved the entropy by up to 6%, and in 17 of those a low mode by 10 to 58%. ", "For a random 30 early molecules of over 35 atoms, a longer search of the gas's shapes, from another seed, gained at most 0.6 kJ/mol (0.3% of the static energy). "], "spin": {"net_unpaired_electrons": "1", "about": "The lowest that was found in r²SCAN, for the molecule in its starting shape. It's held in both phases, with the crystal's molecules parallel.", "others_in_kJ_per_mol_above_it": {"3": 103, "5": 170}}, "sublimation": [{"change": "Mn(C14H23)2, crystal → Mn(C14H23)2, gas", "static_energy_kJ_per_mol": {"rev-vdW-DF2": 150.9, "r²SCAN-D4": 127.0, "r²SCAN+rVV10": 154.2, "PBE0-D4": 117.2, "range": "37.0 kJ/mol, 27% of their mean size"}, "enthalpy_at_298_K_kJ_per_mol": {"rev-vdW-DF2": 147.9, "r²SCAN-D4": 123.9, "r²SCAN+rVV10": 151.2, "PBE0-D4": 114.2, "range": "37.0 kJ/mol, 28% of their mean size"}, "entropy_at_298_K_and_1_bar_J_per_mol_K": 253, "zero_point_change_kJ_per_mol": -3.1}], "vapour_pressure_over_the_crystal": {"°C": [25, 150, 200, 250], "log10_Pa": {"r²SCAN-D4": [-3.5, 2.9, 4.4, 5.7], "r²SCAN+rVV10": [-8.3, -0.5, 1.4, 3.0], "PBE0-D4": [4.1, 5.5, 6.7]}, "K_at_which_it_is_133_Pa_(1_Torr)": {"rev-vdW-DF2": 483, "r²SCAN-D4": 404, "r²SCAN+rVV10": 494, "PBE0-D4": 372, "range": "122 K, 28% of their mean size"}}, "parts_of_the_first_static_energy_kJ_per_mol": {"parting_the_rigid_molecules_in_rev-vdW-DF2": 160.8, "their_relaxing_in_the_gas_in_rev-vdW-DF2": -9.9, "the_D4_term_of_r²SCAN-D4": 95.9, "the_D4_term_of_PBE0-D4": 149.7}, "in_rev-vdW-DF2": {"mean_bonds_Å": {"measured": {"Mn–C": 2.13}, "relaxed_crystal": {"Mn–C": 2.121}, "gas": {"Mn–C": 2.118}}, "crystal": {"density_g_per_cm3": 1.21, "short_contacts_between_molecules_Å": {"H···H": 2.28, "C···H": 2.9, "C···C": 3.71}, "lowest_optical_modes_at_Γ_cm-1": "31 42 46 49 69 78 88 90 96 97 111 112", "space_group": "P-1", "hall_symbol": "-P 1", "cell_Å_and_degrees": [8.919, 8.921, 9.027, 76.163, 75.432, 60.68], "fractional_sites": "Mn 0.5000 0.5000 0.5000; C 0.1890 0.9948 0.6760; C 0.0237 0.8212 0.7754; C 0.1323 0.5820 0.1853; C 0.2834 0.3079 0.3604; C 0.4035 0.8371 0.0344; C 0.6805 0.7069 0.1439; C 0.2006 0.8138 0.6976; C 0.2954 0.4691 0.2633; C 0.5212 0.6849 0.1415; C 0.2260 0.6185 0.5064; C 0.3838 0.7711 0.4197; C 0.2648 0.7399 0.5461; C 0.3188 0.5749 0.3553; C 0.4187 0.6712 0.3007; H 0.0935 0.0872 0.5994; H 0.3152 0.9947 0.6260; H 0.1461 0.0436 0.7881; H 0.9813 0.8739 0.8857; H 0.0285 0.6920 0.8007; H 0.9237 0.9071 0.7010; H 0.0145 0.6246 0.2736; H 0.1188 0.5094 0.1105; H 0.1356 0.6995 0.1141; H 0.4013 0.2211 0.4129; H 0.1711 0.3441 0.4547; H 0.2655 0.2350 0.2891; H 0.3548 0.9601 0.0792; H 0.2896 0.8235 0.0263; H 0.4754 0.8470 0.9167; H 0.7509 0.7192 0.0260; H 0.6418 0.8253 0.1926; H 0.7708 0.5959 0.2140; H 0.2959 0.7269 0.7769; H 0.4102 0.4253 0.1714; H 0.5680 0.5633 0.0936; H 0.1383 0.5680 0.5784; H 0.4388 0.8583 0.4132"}, "gas": {"Mn(C14H23)2": {"search": "The learned potential OrbMol-v2 relaxed 40 shaken starts, with any groups turned, and no other isomer tried. DFT relaxed the shape that it has in the crystal's start, and the potential's lowest. The second ended lower, by 0.4 kJ/mol.", "ligand_atoms_at_bonding_distance": "Mn has 10 C", "dipole_D_in_r²SCAN": 0.11, "symmetry_within_0.3_Å": {"symmetry_number": 2, "is_chiral": true}, "lowest_modes_cm-1": "23 26 35 64 67 70 75 79 80 89 103 106", "structure_Å": "Mn -0.001 0.003 -0.016; C -3.452 2.939 -0.123; C -2.175 2.803 2.045; C 2.320 -3.347 0.428; C 3.343 -2.532 -1.725; C -2.834 -3.327 1.225; C -0.895 -2.563 2.625; C -3.176 -2.189 -2.418; C -0.860 -1.642 -3.219; C 2.939 3.077 -1.617; C 0.536 2.859 -2.310; C 3.034 2.577 2.180; C 1.244 1.250 3.339; C -2.145 2.483 0.549; C 2.131 -2.431 -0.783; C -1.458 -2.636 1.202; C -1.705 -2.011 -1.993; C 1.521 2.702 -1.145; C 1.647 1.926 2.024; C -1.720 -0.023 1.230; C -1.830 0.412 -1.015; C 1.695 0.096 -1.291; C 1.847 -0.451 0.927; C -1.904 1.016 0.273; C 1.897 -0.990 -0.391; C -1.543 -1.277 0.547; C -1.618 -1.001 -0.874; C 1.534 1.314 -0.549; C 1.625 0.969 0.856; H -4.308 2.379 0.288; H -3.430 2.769 -1.209; H -3.625 4.012 0.053; H -2.315 3.883 2.203; H -1.243 2.505 2.547; H -3.011 2.280 2.539; H 3.218 -3.059 0.999; H 1.457 -3.309 1.109; H 2.450 -4.391 0.103; H 3.509 -3.576 -2.035; H 3.204 -1.924 -2.631; H 4.254 -2.175 -1.216; H -3.561 -2.709 1.778; H -2.770 -4.308 1.723; H -3.227 -3.485 0.211; H 0.065 -2.026 2.653; H -1.595 -2.039 3.297; H -0.742 -3.574 3.034; H -3.549 -1.259 -2.877; H -3.824 -2.415 -1.559; H -3.279 -3.000 -3.156; H 0.209 -1.599 -2.973; H -1.003 -2.381 -4.024; H -1.155 -0.656 -3.617; H 3.236 2.434 -2.462; H 2.979 4.125 -1.955; H 3.684 2.939 -0.820; H -0.500 2.690 -1.987; H 0.760 2.138 -3.114; H 0.606 3.870 -2.742; H 3.049 3.258 3.047; H 3.803 1.803 2.339; H 3.315 3.155 1.289; H 1.163 1.993 4.148; H 2.002 0.511 3.647; H 0.281 0.728 3.246; H -1.317 3.061 0.094; H 1.244 -2.786 -1.343; H -0.778 -3.264 0.595; H -1.338 -2.981 -1.605; H 1.224 3.411 -0.349; H 0.919 2.734 1.815; H -1.711 0.115 2.309; H -1.916 0.941 -1.964; H 1.661 0.014 -2.378; H 1.954 -1.029 1.843"}}}, "run_times": ["r²SCAN single point on a molecule, to choose its spin, in VASP, 3 runs (75 atoms): 73 to 128 s each on 32 vCPUs (AMD EPYC, Intel Xeon).", "rev-vdW-DF2 relaxation of a crystal and its cell in VASP (75 atoms): 2,011 s on 16 vCPUs (AMD EPYC).", "rev-vdW-DF2 force constants of a crystal by finite differences in VASP, 9 runs (225 atoms): 2,508 to 5,206 s each on 32 vCPUs (AMD EPYC, Intel Xeon).", "phonons and free energies from the force constants, in Phonopy (75 atoms): 4 s on 4 vCPUs (AMD EPYC).", "single points on a crystal, up to r²SCAN+rVV10, in VASP (75 atoms): 619 s on 16 vCPUs (AMD EPYC).", "single points on a crystal, up to PBE0, in VASP (75 atoms): 4,197 s on 16 vCPUs (AMD EPYC).", "rev-vdW-DF2 single point on a molecule in its crystal's shape, in VASP (75 atoms): 233 s on 32 vCPUs (AMD EPYC).", "a search of a molecule's shapes, with the learned potential OrbMol-v2 (75 atoms): 313 s on 8 vCPUs (Intel Xeon).", "rev-vdW-DF2 relaxation of a molecule in VASP, 2 runs (75 atoms): 1,914 to 2,058 s each on 32 vCPUs (AMD EPYC).", "rev-vdW-DF2 force constants of a molecule by finite differences in VASP, 9 runs (75 atoms): 1,939 to 4,197 s each on 32 vCPUs (AMD EPYC, Intel Xeon).", "single points on a molecule, up to r²SCAN+rVV10, in VASP (75 atoms): 976 s on 32 vCPUs (Intel Xeon).", "single points on a molecule, up to PBE0, in VASP (75 atoms): 928 s on 32 vCPUs (AMD EPYC)."]}